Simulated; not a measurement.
{"formula": "Rb7Mn12Sb12", "space_group": "C2/m", "property": "relaxed structure and formation energy", "method": {"name": "r²SCAN+rVV10", "program": "dft"}, "notes": ["The values with spin–orbit coupling rest on a further run, with no atom moved and the spins started along c. All the others leave it out.", "The hull is built from a list of measured and predicted phases of these elements, in the same method. Most of those were relaxed by a learned potential and then loosely by DFT, which in a few left the potential's cell as it was.", "In our tests the cohesive energies of 22 transition metals missed by 0.4 eV per atom on average, and a compound carries its elements' errors in proportion.", "The states at the Fermi level are averaged over about 0.1 eV.", "A label such as Rb1 counts that element's sites, in the structure's order.", "Our list of phases has no other structure of this formula, so none was compared.", "r²SCAN+rVV10 can give a metal moments that are too large, or that the real one lacks, and can choose the wrong order.", "r²SCAN's large moments on Mn made several metals' volumes over 5% too large in our tests."], "structure": {"cell": {"a": 26.367, "b": 4.402, "c": 16.567, "beta": 102.9}, "sites": [["Rb", "2a", 0, 0, 0], ["Rb", "4i", 0.0782, 0, 0.5592], ["Rb", "4i", 0.12, 0, 0.87], ["Rb", "4i", 0.2388, 0, 0.71], ["Mn", "4i", 0.0465, 0, 0.2891], ["Mn", "4i", 0.1655, 0, 0.1245], ["Mn", "4i", 0.2101, 0, 0.4577], ["Mn", "4i", 0.2787, 0, 0.9598], ["Mn", "4i", 0.3733, 0, 0.6171], ["Mn", "4i", 0.399, 0, 0.8018], ["Sb", "4i", 0.1518, 0, 0.2915], ["Sb", "4i", 0.2692, 0, 0.1224], ["Sb", "4i", 0.3153, 0, 0.4615], ["Sb", "4i", 0.3835, 0, 0.955], ["Sb", "4i", 0.4783, 0, 0.6217], ["Sb", "4i", 0.4973, 0, 0.1997]], "relaxed_in": "r²SCAN+rVV10", "before_relaxation": {"source": "a measured one from the Crystallography Open Database", "space_group": "C2/m", "cell": {"a": 26.544, "b": 4.448, "c": 16.676, "beta": 103.18}, "sites": [["Rb", "2a", 0, 0, 0], ["Rb", "4i", 0.0792, 0, 0.5614], ["Rb", "4i", 0.1207, 0, 0.8719], ["Rb", "4i", 0.2385, 0, 0.7098], ["Mn", "4i", 0.0452, 0, 0.2896], ["Mn", "4i", 0.1652, 0, 0.1226], ["Mn", "4i", 0.2106, 0, 0.4592], ["Mn", "4i", 0.2793, 0, 0.96], ["Mn", "4i", 0.3741, 0, 0.6174], ["Mn", "4i", 0.4, 0, 0.8017], ["Sb", "4i", 0.1512, 0, 0.2915], ["Sb", "4i", 0.2695, 0, 0.123], ["Sb", "4i", 0.3157, 0, 0.4613], ["Sb", "4i", 0.3847, 0, 0.9558], ["Sb", "4i", 0.479, 0, 0.621], ["Sb", "4i", 0.4958, 0, 0.2015]]}}, "values": {"formation_energy_eV_per_atom": -0.43, "energy_above_hull_meV_per_atom": 2, "cohesive_energy_eV_per_atom": 3.04, "band_gap_eV": 0.0, "states_at_fermi_level_per_eV_per_atom": 0.06, "unenhanced_sommerfeld_coefficient_mJ_per_K2_per_mol_of_atoms": 0.14, "density_g_per_cm3": 4.82, "volume_Å3_per_atom": 30.23, "magnetic_order": "antiferromagnetic", "kind_of_order_is_decided_in_this_method": true, "net_moment_μB_per_formula_unit": 0.0, "formation_energy_with_spin_orbit_eV_per_atom": -0.429, "band_gap_with_spin_orbit_eV": 0.0, "states_at_fermi_level_with_spin_orbit_per_eV_per_atom": 0.06, "dimensions_of_bonding": 3, "is_polar": false, "nearest_neighbours_Å": {"Mn–Sb": 2.66, "Rb–Sb": 3.59}, "neighbours": {"Rb1": "8 Sb (4 at 3.72 and 4 at 3.99 Å), 4 Rb (2 at 4.21 and 2 at 4.40 Å) and 6 Mn (4 at 4.34 and 2 at 4.39 Å)", "Rb2": "6 Sb (2 at 3.64 and 4 at 3.75 Å), 4 Mn (2 at 4.08, 1 at 4.19 and 1 at 4.36 Å) and 4 Rb (1 at 4.15, 2 at 4.40 and 1 at 4.41 Å)", "Rb3": "6 Sb (2 at 3.64, 2 at 3.66 and 2 at 3.76 Å), 4 Mn (2 at 4.07, 1 at 4.11 and 1 at 4.12 Å) and 4 Rb (1 at 4.21, 2 at 4.40 and 1 at 4.53 Å)", "Rb4": "6 Sb (2 at 3.59 and 4 at 3.63 Å), 8 Mn at 3.95 to 4.17 Å and 4 Rb (2 at 4.40, 1 at 4.41 and 1 at 4.53 Å)", "Mn1": "5 Sb (1 at 2.77, 2 at 2.80 and 2 at 2.81 Å) and 4 Mn (2 at 3.19 and 2 at 3.20 Å)", "Mn2": "4 Sb (3 at 2.74 and 1 at 2.87 Å), 4 Mn (2 at 3.14 and 2 at 3.19 Å) and 2 Rb at 3.95 Å", "Mn3": "4 Sb (2 at 2.74, 1 at 2.76 and 1 at 2.84 Å), 4 Mn (2 at 3.15 and 2 at 3.16 Å) and 4 Rb (2 at 4.01, 1 at 4.08 and 1 at 4.19 Å)", "Mn4": "4 Sb (2 at 2.74, 1 at 2.76 and 1 at 2.78 Å) and 4 Mn (2 at 3.13 and 2 at 3.14 Å)", "Mn5 and Mn6": "4 Sb at 2.66 to 2.85 Å and 5 Mn at 2.98 to 3.20 Å", "Sb1": "7 Mn at 2.77 to 2.87 Å and 2 Rb at 3.63 Å", "Sb2, Sb3 and Sb4": "4 Mn at 2.66 to 2.78 Å and 4 Rb at 3.59 to 3.72 Å", "Sb5 and Sb6": "3 Mn at 2.74 to 2.81 Å, 1 Sb at 2.88 Å and 4 Rb at 3.75 to 3.99 Å"}, "lowest_mixture_of_other_formulas": [{"formula": "RbMnSb", "space_group": "P4/nmm", "share_of_atoms": 0.677, "formation_energy_eV_per_atom": -0.522, "structure_is_from": "the Materials Project"}, {"formula": "MnSb", "space_group": "P6_3/mmc", "share_of_atoms": 0.323, "formation_energy_eV_per_atom": -0.24, "structure_is_from": "the Materials Project"}], "energy_above_that_mixture_meV_per_atom": 2}, "measured": ["Measured at 173 K: a = 26.544 Å, b = 4.448 Å, c = 16.676 Å and β = 103.18° (Khatun et al., Inorganic Chemistry, 2013; COD 4336604). The relaxed volume is 2.2% smaller. In the measured cell, the relaxed fractional coordinates put every atom within 0.06 Å of its measured place.", "Measured: volume 30.92 Å³/atom (173 K, diffraction)."], "notes_on_the_results": {"notes": ["DFT reaches this structure both by itself and after a learned potential has taken the relaxation's first steps. No distortion of lower symmetry was looked for, except any that an order of spins or orbitals brings, so the crystal may be unstable against one.", "The formation energy is relative to bcc Rb, antiferromagnetic δ-Mn (lower in r²SCAN+rVV10 than its usual form) and rhombohedral Sb.", "The relaxed crystal is itself among the listed phases, and the Materials Project or the COD lists a sample in its space group."], "on_the_method": {"known_error": "On compounds with a large volume per atom in our tests, it missed measured formation enthalpies by 0.06 eV per atom and volumes by 1.7% on average. Its competing phases and elements may have used any of our builds. Put on one zero, their energies agreed within 0.13 meV per atom in nine of ten, but about one magnetic run in fifty ended in another state."}}, "run_times": {"relaxation_and_ground_state": ["The learned potential PET-OMat, first guess at the structure, which DFT may not use (31 atoms): 17 s on 4 vCPUs (AMD EPYC).", "r²SCAN+rVV10 single point, 77 runs (spin-polarised): from 20 s (31 atoms, 10 k-points) to 2.9 min (62 atoms, 80 k-points) on 16 vCPUs, summing to 71 min.", "r²SCAN+rVV10 relaxation, 5 runs (spin-polarised): from 68 s (31 atoms, 20 k-points, 4 steps) to 3.1 min (62 atoms, 24 k-points, 7 steps) on 16 vCPUs, summing to 12 min.", "r²SCAN+rVV10 single point with band energies (31 atoms, 135 k-points, bands at 93 k-points, spin-polarised): 7.6 min on 16 vCPUs (Intel Xeon).", "r²SCAN+rVV10 single point with density of states (31 atoms, 40 k-points, 320-point k-mesh for the density of states, spin-polarised): 2.6 min on 16 vCPUs (AMD EPYC).", "r²SCAN+rVV10+SOC single point with density of states (31 atoms, 40 k-points, 320-point k-mesh for the density of states): 11 min on 16 vCPUs (AMD EPYC).", "Together these used 28 vCPU-hours."]}}